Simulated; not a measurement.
{"material": "amorphous SiO₂/largely crystalline HfO₂ with an oxide layer of Ra", "family": "dipole layers between amorphous silica and largely crystalline hafnia", "design": {"dopant": "Ra", "codopant": null, "share": 50}, "added_cations_1e14_per_cm2": {"Ra": 7.26}, "method": "Learned potentials made this structure. NEP89 quenched the two films, and PET-MAD relaxed them, and then, with every mass set to 25 u, melted the middle of the stack at 5000 K, held it at 3200 K for 4.5 ps, cooled it to 1400 K in 9 ps and then to 100 K, and relaxed it. r²SCAN at 500 eV (PAW, Γ point, dipole correction) then relaxed it for up to 12 steps, towards 0.12 eV/Å. Atoms tagged 0 stayed where the potentials put them, and those tagged 2 moved as one body. The undoped stacks' and crystalline oxides' values were calculated beforehand in the DFT code, with the same PAW files. A threshold shift is the vacuum step of a blank, which is the same stack with a layer of HfO₂, less this stack's.", "check_against_measurements": "This method missed its check: for six elements, differences between mean shifts were 0.32 V off, where 0.25 was allowed and predicting no change gives 0.44. That supports a large change's direction, and not its size. The other quantities are unchecked. No measured shift was compared for Ra.", "limits": "There is no silicon channel, gate metal or fixed charge, and the layer was put at the interface by hand. The potentials have no explicit long-range electrostatics. PET-MAD's energies favour large dipoles more than r²SCAN's do, so it probably exaggerates differences between layers. The slab's free faces can set its gap. The melt's height is fixed by an assumed volume for each oxide, which the added thickness mostly repeats.", "note": "This is one small glass. Its step scatters from glass to glass by 0.6 to 1.2 V, depending on the layer, so only the mean of many is a prediction. A state's shares are as the DFT code divides it among the atoms, and another division would give other shares.", "zero_of_the_shifts": "The blank only adds HfO₂ to HfO₂, which should shift nothing, yet its vacuum step lies 0.26 ± 0.05 V from that of the stack with no layer, for an unknown cause. So the zero of these shifts is unsure by about that much, and those from the blank were mostly more negative than the measured ones.", "threshold_shift_of_all_cells_V": {"mean": -1.057, "standard_error": 0.083, "cells": 127, "mean_from_the_stack_with_no_layer": -0.793}, "r2SCAN": {"vacuum_step_hafnia_less_silica_eV": -0.509, "slab_gap_eV": 4.118, "highest_filled_state_shares": {"O": 0.95, "Si": 0.0, "Hf": 0.04, "Ra": 0.0}, "lowest_empty_state_shares": {"O": 0.59, "Si": 0.12, "Hf": 0.2, "Ra": 0.09}, "threshold_shift_V": -1.168, "largest_force_left_eV_per_angstrom": 0.09, "dopants": {"Ra": {"effective_coordination_number": 6.4, "oxygen_bond_angstrom": 2.837, "share_of_its_oxygens_on_Si": 0.28, "share_of_its_oxygens_on_Hf": 0.78}}, "Si_O_Si_bridges": 45, "oxygens_on_one_Si": 6, "O_O_bonds": 0}, "structure_from_the_learned_potentials": {"cell_angstrom": [10.5, 10.5, 30.0], "elements": "O O O O Si O O Si Si Si O O Si O O O O Si Si O O O O O Si Si O Si O O O O O Si Si Si O Si Si Si Si O O O O O O Si O O O O O O O O O O Si Si Si O O Si O O Si O O O Si O O O Hf O O Hf O O O Hf O O Hf O Hf Hf O O O O Hf Hf Hf O O O Hf Hf O O O O O O O Hf Hf Hf Hf O O Hf Hf O O O O Hf O O Hf Hf O Hf O Hf O O O Hf O O O O O O Hf O O O O O Ra O O Ra O Ra O Ra O O Ra O Ra Ra O Ra", "tags": "0100101111100111011011101001101010000000011100100110101000010000011011102121121212222122211211122112222222111111122211111211211212121212222212111111111111111111", "positions_angstrom": [[6.782, 2.084, 7.445], [8.669, 5.871, 10.163], [2.41, 1.189, 8.242], [6.141, 0.869, 5.205], [0.297, 6.355, 13.375], [6.708, 7.78, 6.474], [4.988, 9.349, 17.601], [9.127, 2.271, 11.041], [9.806, 4.819, 9.605], [5.388, 8.962, 12.898], [4.569, 4.776, 12.776], [4.824, 8.987, 5.326], [7.979, 6.825, 6.892], [4.718, 7.982, 11.779], [4.633, 6.338, 9.646], [0.587, 4.772, 13.195], [10.348, 5.186, 8.127], [3.219, 10.361, 9.329], [8.212, 7.387, 9.765], [9.706, 1.882, 7.848], [3.614, 0.674, 10.67], [10.042, 9.526, 12.818], [6.69, 7.799, 10.092], [5.014, 4.557, 7.642], [5.164, 0.996, 11.142], [10.426, 5.354, 6.512], [1.465, 5.712, 6.06], [0.948, 3.836, 11.882], [1.98, 9.354, 9.368], [2.702, 5.34, 8.338], [0.014, 2.53, 11.916], [10.083, 3.88, 5.955], [9.031, 3.432, 9.892], [9.359, 0.531, 8.682], [7.016, 2.098, 5.832], [4.957, 0.007, 5.933], [5.346, 5.989, 5.384], [6.513, 0.741, 8.302], [1.21, 9.049, 7.966], [5.143, 7.518, 5.993], [9.977, 2.309, 6.301], [9.186, 8.32, 10.655], [9.383, 0.871, 10.255], [2.462, 3.355, 12.073], [9.336, 6.486, 6.016], [7.905, 10.429, 8.321], [4.975, 2.326, 12.035], [2.366, 6.455, 7.211], [0.948, 1.643, 5.966], [5.833, 10.331, 12.074], [6.03, 1.15, 9.79], [7.331, 5.355, 7.081], [0.888, 7.358, 12.174], [8.602, 1.874, 5.492], [4.128, 3.83, 10.141], [1.222, 7.476, 7.756], [6.362, 3.542, 5.432], [3.753, 7.246, 6.857], [2.174, 0.802, 6.646], [5.054, 7.804, 10.171], [5.979, 4.816, 6.362], [10.334, 9.829, 8.241], [5.356, 10.391, 7.531], [4.13, 4.898, 8.958], [1.809, 9.721, 6.618], [0.832, 6.794, 14.811], [4.039, 3.666, 11.782], [3.577, 0.885, 5.826], [5.771, 3.894, 17.108], [4.416, 9.121, 9.429], [9.898, 8.152, 12.078], [8.545, 7.534, 8.211], [7.692, 5.676, 22.968], [6.24, 9.028, 20.076], [2.44, 6.795, 23.265], [2.398, 6.812, 21.13], [3.377, 7.856, 16.192], [9.442, 1.543, 23.266], [0.911, 2.084, 18.803], [7.689, 8.202, 22.776], [7.306, 2.555, 14.931], [4.19, 4.211, 24.365], [4.182, 2.955, 22.782], [5.94, 8.168, 24.728], [2.439, 1.546, 23.266], [3.375, 9.622, 19.877], [5.942, 6.794, 23.26], [4.189, 9.46, 24.363], [2.442, 5.361, 24.795], [9.243, 6.882, 13.04], [1.258, 7.743, 18.789], [0.687, 8.201, 22.779], [4.766, 9.76, 21.166], [0.909, 6.025, 19.86], [4.059, 5.672, 20.647], [5.943, 5.359, 24.788], [0.688, 2.952, 22.784], [5.622, 1.048, 21.067], [7.462, 2.797, 16.783], [5.941, 1.544, 23.265], [9.441, 2.916, 24.736], [2.438, 8.168, 24.734], [5.94, 0.108, 24.791], [2.441, 0.11, 24.792], [4.19, 0.429, 22.973], [7.69, 2.952, 22.781], [7.407, 6.284, 18.893], [10.452, 3.725, 17.725], [7.688, 7.53, 20.402], [6.856, 9.91, 18.252], [3.03, 8.537, 18.068], [5.87, 6.635, 21.175], [5.142, 4.356, 19.643], [0.69, 9.457, 24.363], [7.691, 9.456, 24.361], [9.441, 0.106, 24.793], [2.052, 10.221, 17.484], [2.294, 1.53, 21.162], [1.062, 5.362, 17.822], [0.557, 0.963, 16.923], [9.584, 6.88, 20.911], [7.691, 0.427, 22.974], [5.757, 5.645, 18.015], [5.387, 8.431, 15.749], [9.439, 8.165, 24.731], [0.829, 2.815, 20.705], [2.269, 4.43, 20.318], [7.692, 4.21, 24.361], [8.698, 4.4, 17.039], [9.439, 5.359, 24.79], [4.106, 6.647, 18.815], [0.691, 4.208, 24.368], [1.14, 2.763, 16.264], [5.939, 2.919, 24.733], [9.26, 1.838, 17.355], [0.691, 0.425, 22.973], [0.692, 5.674, 22.974], [2.439, 2.919, 24.738], [9.442, 6.793, 23.261], [4.182, 8.204, 22.779], [9.668, 1.701, 21.13], [4.189, 5.678, 22.973], [8.506, 8.902, 19.048], [10.136, 4.305, 19.749], [9.429, 7.56, 16.731], [6.535, 8.303, 13.825], [5.833, 6.578, 16.236], [0.436, 9.741, 20.461], [0.619, 4.759, 10.591], [3.852, 2.037, 19.005], [6.687, 1.362, 18.127], [2.8, 5.124, 15.575], [10.334, 10.14, 15.694], [7.226, 9.251, 16.399], [7.13, 4.589, 13.238], [7.92, 2.283, 12.057], [7.582, 3.23, 20.289], [8.143, 0.294, 13.975], [4.417, 9.435, 14.119], [1.827, 9.419, 14.124]]}, "structure_after_r2SCAN": {"cell_angstrom": [10.5, 10.5, 30.0], "elements": "O O O O Si O O Si Si Si O O Si O O O O Si Si O O O O O Si Si O Si O O O O O Si Si Si O Si Si Si Si O O O O O O Si O O O O O O O O O O Si Si Si O O Si O O Si O O O Si O O O Hf O O Hf O O O Hf O O Hf O Hf Hf O O O O Hf Hf Hf O O O Hf Hf O O O O O O O Hf Hf Hf Hf O O Hf Hf O O O O Hf O O Hf Hf O Hf O Hf O O O Hf O O O O O O Hf O O O O O Ra O O Ra O Ra O Ra O O Ra O Ra Ra O Ra", "tags": "0100101111100111011011101001101010000000011100100110101000010000011011102121121212222122211211122112222222111111122211111211211212121212222212111111111111111111", "positions_angstrom": [[6.782, 2.084, 7.445], [8.665, 5.912, 10.168], [2.41, 1.189, 8.242], [6.141, 0.869, 5.205], [0.311, 6.564, 13.345], [6.708, 7.78, 6.474], [4.951, 9.825, 17.523], [9.124, 2.334, 11.017], [9.814, 4.867, 9.614], [5.332, 9.066, 12.848], [4.527, 4.875, 12.688], [4.824, 8.987, 5.326], [7.979, 6.825, 6.892], [4.706, 8.034, 11.742], [4.633, 6.345, 9.624], [0.668, 4.991, 13.163], [10.348, 5.186, 8.127], [3.206, 10.372, 9.325], [8.204, 7.428, 9.769], [9.706, 1.882, 7.848], [3.608, 0.702, 10.638], [9.843, 9.671, 12.852], [6.67, 7.807, 10.05], [5.014, 4.557, 7.642], [5.148, 1.062, 11.118], [10.426, 5.354, 6.512], [1.465, 5.712, 6.06], [0.937, 3.965, 11.908], [1.966, 9.366, 9.367], [2.702, 5.34, 8.338], [-0.06, 2.699, 11.957], [10.083, 3.88, 5.955], [9.062, 3.468, 9.838], [9.359, 0.531, 8.682], [7.016, 2.098, 5.832], [4.957, 0.007, 5.933], [5.346, 5.989, 5.384], [6.513, 0.741, 8.302], [1.21, 9.049, 7.966], [5.143, 7.518, 5.993], [9.977, 2.309, 6.301], [9.144, 8.403, 10.633], [9.438, 0.932, 10.238], [2.424, 3.39, 12.043], [9.336, 6.486, 6.016], [7.905, 10.429, 8.321], [4.925, 2.369, 12.032], [2.366, 6.455, 7.211], [0.948, 1.643, 5.966], [5.836, 10.39, 12.0], [6.007, 1.205, 9.754], [7.331, 5.355, 7.081], [0.847, 7.603, 12.158], [8.602, 1.874, 5.492], [4.112, 3.825, 10.122], [1.222, 7.476, 7.756], [6.362, 3.542, 5.432], [3.753, 7.246, 6.857], [2.174, 0.802, 6.646], [5.032, 7.824, 10.152], [5.979, 4.816, 6.362], [10.334, 9.829, 8.241], [5.356, 10.391, 7.531], [4.13, 4.898, 8.958], [1.809, 9.721, 6.618], [0.784, 7.062, 14.776], [4.0, 3.713, 11.774], [3.577, 0.885, 5.826], [5.783, 4.352, 17.197], [4.388, 9.121, 9.379], [9.816, 8.31, 12.091], [8.545, 7.534, 8.211], [7.705, 6.376, 22.941], [6.256, 9.68, 20.014], [2.453, 7.495, 23.237], [2.413, 7.489, 21.118], [3.212, 8.429, 16.197], [9.455, 2.243, 23.238], [0.971, 2.743, 18.785], [7.703, 8.902, 22.748], [7.377, 3.05, 14.894], [4.203, 4.911, 24.337], [4.195, 3.655, 22.754], [5.953, 8.868, 24.7], [2.453, 2.246, 23.239], [3.44, 10.292, 19.845], [5.955, 7.494, 23.232], [4.202, 10.16, 24.335], [2.456, 6.061, 24.767], [9.226, 6.974, 13.0], [1.246, 8.398, 18.802], [0.7, 8.901, 22.751], [4.813, 10.406, 21.14], [0.901, 6.687, 19.864], [4.052, 6.295, 20.643], [5.956, 6.059, 24.761], [0.701, 3.652, 22.756], [5.66, 1.702, 21.046], [7.489, 3.353, 16.734], [5.954, 2.244, 23.237], [9.454, 3.616, 24.709], [2.451, 8.868, 24.707], [5.953, 0.808, 24.764], [2.454, 0.81, 24.765], [4.203, 1.129, 22.945], [7.703, 3.652, 22.753], [7.383, 6.933, 18.817], [10.43, 4.373, 17.732], [7.697, 8.165, 20.331], [6.838, 10.37, 18.105], [2.989, 9.177, 18.048], [5.866, 7.339, 21.152], [5.164, 4.958, 19.706], [0.703, 10.157, 24.336], [7.704, 10.156, 24.334], [9.454, 0.806, 24.765], [2.064, 10.887, 17.474], [2.329, 2.208, 21.154], [1.014, 6.027, 17.822], [0.554, 1.63, 16.908], [9.591, 7.554, 20.9], [7.704, 1.127, 22.947], [5.736, 6.143, 18.059], [5.272, 8.795, 15.706], [9.453, 8.865, 24.703], [0.864, 3.475, 20.669], [2.262, 5.105, 20.32], [7.705, 4.91, 24.334], [8.683, 5.014, 16.982], [9.453, 6.059, 24.763], [4.095, 7.2, 18.8], [0.704, 4.908, 24.34], [1.116, 3.434, 16.249], [5.952, 3.619, 24.705], [9.274, 2.498, 17.456], [0.704, 1.125, 22.946], [0.706, 6.374, 22.947], [2.452, 3.619, 24.71], [9.456, 7.493, 23.234], [4.195, 8.904, 22.751], [9.704, 2.348, 21.122], [4.203, 6.378, 22.946], [8.515, 9.487, 18.963], [10.127, 4.944, 19.748], [9.435, 7.938, 16.76], [6.456, 8.462, 13.818], [5.505, 6.932, 16.218], [0.481, 10.412, 20.45], [0.628, 4.853, 10.58], [3.898, 2.582, 18.906], [6.702, 1.802, 17.932], [2.861, 5.663, 15.651], [10.294, 10.852, 15.67], [7.157, 9.55, 16.309], [7.127, 4.79, 12.962], [7.853, 2.353, 11.939], [7.589, 3.61, 20.173], [8.029, 0.595, 14.032], [4.289, 9.59, 13.978], [1.681, 9.77, 14.16]]}, "run_times": ["melt and quench of 2 cells with the learned potential PET-MAD, 64 runs (160 atoms): 1,939 to 7,159 s each on 4 vCPUs (AMD EPYC, Intel Xeon).", "r²SCAN relaxation, 127 runs (160 atoms): 325 to 2,593 s each on 16 vCPUs (AMD EPYC, Intel Xeon).", "HSE06 single point, 4 runs (160 atoms): 514 to 801 s each on 16 vCPUs (AMD EPYC, Intel Xeon)."]}